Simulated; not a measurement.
{"formula": "MnHfTaO6", "space_group": "P4_2nm", "property": "magnetic ordering temperature, exchange couplings and magnons", "method": {"name": "r²SCAN+U (U = 1.7 eV on Mn) fit to collinear orders' energies, with a classical Monte Carlo", "program": "The DFT code and UppASD 6.0.2", "known_error": "On oxides and fluorides with a U it was mostly too low, and came within a quarter of the measured ordering temperature for 7 of 9 in our first test but only 1 of 11 in a second, where it gave 0.1 to 2 times the measured one, and it was far too high for a ferromagnetic iodide."}, "notes": ["These values belong to the calculated collinear order, which may well not be the real one, and another order would have others.", "The couplings are from the energies of collinear orders, with the relaxed crystal held. 14 runs were made, in cells of up to 36 atoms. The k-meshes have 24 to 75 points.", "The model leaves out anisotropy, which can hold a collinear order against a small gain.", "The Curie–Weiss temperature is much rougher than an ordering temperature, and can have the wrong sign where couplings compete.", "A coupling's neighbours are the number of such pairs that an atom of its first site has, on average.", "With the same couplings, quantum spins S would have mean-field and Curie–Weiss temperatures (S + 1)/S times as large as these classical ones.", "With a U the couplings and magnons may still be too strong. Classical spins order too low, which can hide that in the temperature.", "The values leave out spin–orbit coupling.", "The remaining notes are on the crystal's structure and ground state.", "In our tests on oxides, the gap in r²SCAN with a U missed measured ones by 0.5 eV on average, and was about as often too wide as too narrow.", "r²SCAN+U can choose the wrong magnetic order, or give one to a crystal that really has none."], "caution": "Some of these results are doubtful; see the notes after them.", "values": {"neel_temperature_K": null, "mean_field_temperature_K": null, "curie_weiss_temperature_K": -24, "model_keeps_the_order": false, "magnon_bandwidth_meV": null, "mean_spins_with_what_they_induce_μB": {"Mn": 4.0}, "chief_couplings": [{"pair": "Mn–Mn", "distance_Å": 4.78, "neighbours": 4, "spins": "half opposed", "J_meV": -0.13}, {"pair": "Mn–Mn", "distance_Å": 5.7, "neighbours": 4, "spins": "half opposed", "J_meV": 0.64}, {"pair": "Mn–Mn", "distance_Å": 5.7, "neighbours": 4, "spins": "half opposed", "J_meV": 0.1}, {"pair": "Mn–Mn", "distance_Å": 6.76, "neighbours": 2, "spins": "opposed", "J_meV": -4.27}, {"pair": "Mn–Mn", "distance_Å": 9.19, "neighbours": 2, "spins": "parallel", "J_meV": -0.07}]}, "structure": {"cell": {"a": 4.782, "c": 9.186}, "sites": [["Mn", "2a", 0, 0, 0], ["Hf", "2a", 0, 0, 0.3327], ["Ta", "2a", 0, 0, 0.6655], ["O", "4c", 0.1899, 0.1899, 0.5096], ["O", "4c", 0.1883, 0.1883, 0.8368], ["O", "4c", 0.1994, 0.1994, 0.1625]], "relaxed_in": "r²SCAN+U (U = 1.7 eV on Mn)", "starting_structure": "a calculated one from the Alexandria database"}, "ground_state": {"method": "r²SCAN+U", "program": "dft", "energy_above_hull_meV_per_atom": 39, "magnetic_order": "antiferromagnetic"}, "notes_on_the_results": {"notes": ["They are fitted to E = −Σ J e·e over pairs of unit vectors, so a positive J favours parallel spins. There are 5 couplings, out to 9.2 Å, which take in those of longer bonds. The fit has no separate term for 3 bonds within that reach. The fit misses the energies by 0.01 meV per spin, where those energies span 10 meV per spin.", "All of one atom's couplings add up to: Mn +8.41 meV. In such a sum each counts as positive where it favours this order. In the model, parallel spins lie 7.3 meV per spin above this order, with the structure held.", "Cooled in UppASD, the model ends in a spiral or canted state, 0.17 meV per spin below this order. That gain is 3.9% of the cooled state's energy. In that state the Mn–Mn pairs at 5.70 Å that are opposed in this order have a mean cosine of 0.00, and the Mn–Mn pairs at 5.70 Å that are parallel in this order have a mean cosine of 0.00.", "In a classical Monte Carlo (UppASD) the cooled state orders at 4.8 K, against 34 K in mean field. Since that state isn't the collinear order that was calculated, neither of its temperatures is given as a value. Many other orders have almost the same energy, and the order in which the simulated sample began may only be frozen in, so the Monte Carlo's figure is an upper bound."]}, "run_times": {"this_property": ["r²SCAN+U single point, 5 runs (36 atoms, spin-polarised): from 24 s to 47 s (both of those: 24 k-points) on 16 vCPUs (AMD EPYC), summing to 2.9 min.", "r²SCAN+U single point, 9 runs (spin-polarised): from 24 s (18 atoms, 75 k-points) to 88 s (36 atoms, 24 k-points) on 4 vCPUs (AMD EPYC), summing to 9.0 min.", "UppASD, classical Heisenberg Monte Carlo temperature scan with the model's ground state (4 spins and 32 couplings per cell, supercells of some thousands of spins): 55 s on 16 vCPUs (AMD EPYC).", "Together these used 97 vCPU-minutes."]}}